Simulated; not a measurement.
{"formula": "CuFeF6", "space_group": "Fm-3m", "property": "effective masses", "method": {"name": "r²SCAN+U without spin–orbit coupling or phonons, as the bare bands' conductivity masses, averaged over each edge's carriers at 300 K", "program": "The DFT code and BoltzTraP2 26.3.1", "known_error": "We have no test on magnets, whose masses depend strongly on the functional and the U."}, "notes": ["The distance to the next band is the least at one k-point, among the states within 0.1 eV of the edge.", "A density-of-states mass is that of one band with both spins which would hold as many carriers.", "Spin–orbit coupling splits a degenerate valence top, and in our tests on nine cubic crystals made the holes' density-of-states mass 1.8 times lighter.", "The moments are held in their order, which a real crystal may have lost at 300 K. Another order, even of nearly the same energy, can halve or double a heavy mass.", "These masses can depend strongly on the U, and with the same U two codes differed by a quarter in one of our tests. Real carriers in such a crystal may hop as small polarons, which are left out.", "The remaining notes are on the crystal's structure and ground state.", "r²SCAN+U can choose the wrong magnetic order, or give one to a crystal that really has none."], "caution": "Some of these results are doubtful; see the notes after them.", "structure": {"cell": {"a": 7.57}, "sites": [["Cu", "4a", 0, 0, 0], ["Fe", "4b", 0.5, 0.5, 0.5], ["F", "24e", 0.2486, 0, 0]], "relaxed_in": "r²SCAN+U (U = 2.5 eV on Fe)", "starting_structure": "a calculated one from the Alexandria database"}, "values": {"electron_mass_mₑ": 1.5, "electron_density_of_states_mass_mₑ": 2.3, "effective_density_of_conduction_states_at_300_K_per_cm3": 8.5e+19, "conduction_bottom_at": "X", "distance_to_the_next_conduction_band_of_its_spin_eV": 1.05, "distance_to_the_conduction_bottom_of_the_other_spin_eV": 2.44, "hole_mass_mₑ": 0.81, "hole_density_of_states_mass_mₑ": 5.0, "effective_density_of_valence_states_at_300_K_per_cm3": 2.8e+20, "valence_top_at": "L", "distance_to_the_next_valence_band_of_its_spin_eV": 0.0, "distance_to_the_valence_top_of_the_other_spin_eV": 0.29}, "ground_state": {"method": "r²SCAN+U", "program": "dft", "energy_above_hull_meV_per_atom": 19, "magnetic_order": "ferrimagnetic"}, "notes_on_the_results": {"notes": ["Two bands of one spin meet at the valence top, to within 5 meV.", "The gap of these bands, 1.46 eV, is well under HSE06's, 2.66, but HSE06 can overstate the gaps of such compounds, so either may be the nearer.", "The remaining notes are on the crystal's structure and ground state.", "The crystal lies 19 meV per atom above another structure of this formula, one from our own calculations in space group R-3.", "The crystal has moments on Cu, which has no U, and in our tests on such compounds the gap in r²SCAN+U was typically a third of HSE06's."]}, "run_times": {"this_property": ["r²SCAN+U single point with band energies, 2 runs (8 atoms, 7×7×7 k-mesh, spin-polarised): 7 s (bands at 29 k-points) and 8 s (bands at 1 k-point) on 4 vCPUs (AMD EPYC).", "r²SCAN+U single point with band energies, 5 runs (8 atoms, 7×7×7 k-mesh, spin-polarised): from 8 s (bands at 123 k-points) to 18 s (bands at 320 k-points) on 16 vCPUs (AMD EPYC), summing to 60 s.", "BoltzTraP2, band interpolation and Boltzmann transport (8 atoms, 8 bands, 517 irreducible k-points): 28 s on 4 vCPUs (AMD EPYC).", "Together these used 19 vCPU-minutes."]}}